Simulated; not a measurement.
{"material": "HfC on β-Ga₂O₃(001)", "family": "contacts to zinc oxide and gallium oxide", "design": {"semiconductor": "beta-Ga2O3", "face": "(001)", "contact": "HfC"}, "name": "HfC on β-Ga₂O₃(001)", "semiconductor": "beta-Ga2O3", "semiconductor_face": "(001)", "contact": "HfC", "contact_structure": "rock salt", "contact_space_group": "Fm-3m", "spin": "none, so any magnetic order is left out", "terminating_element": null, "segregated_element": null, "method": "Periodic cells of alternating semiconductor and contact, each with two interfaces and its own orientation of the contact, which takes the strain. The learned potential PET-MAD chose each cell's endings and arrangement. The DFT code then relaxed all but the semiconductor's middle in r²SCAN (PAW, 480 eV). A barrier joins r²SCAN's Fermi level to the bulk's HSE06 band edges through the electrostatic potential in that middle. It and the interface energy are means of the cell's two interfaces. The interface energy is against the bulk semiconductor and the strained contact, whose strain energy is the learned potential's, at the chemical potentials given, which are in the middle of any range that is left free, and against the pure element for any added atoms. That with no reservoir has each cell at the potentials that favour it least, of those that the two crystals allow. A relaxation has settled once its forces are under 0.12 eV/Å and the next step promises under 0.03 eV, or once they are under 0.35 eV/Å and two steps have gained under 0.03 eV.", "check_against_measurements": {"summary": "This method failed its comparison with measurements on such contacts. Against published electron barriers of 28 contacts on ZnO and β-Ga₂O₃, it was 0.57 eV off (root mean square), and 0.28 eV too low on average. The difference between two contacts was 0.75 eV off, which is worse than the 0.25 eV of predicting none, as it makes barriers vary with the metal far more than measured ones do. Compounds and interface energies are unchecked. That comparison came before the search was made to favour stoichiometric faces, and a rerun of most of its cases was still worse than predicting none. The calculated gaps of ZnO and β-Ga₂O₃ are only 2.50 and 4.19 eV, against a measured 3.35 (as quoted in Allen's thesis, University of Canterbury, 2008) and 4.88 (as quoted by Mock et al., Physical Review B 96, 245205, 2017), so hole barriers are probably too low. So these values are this method's, and aren't known to be a real contact's.", "properties": {}}, "notes": ["every interface is clean and at 0 K; the search lets the outer 3 to 4 Å of each crystal mix, which for a reactive metal can take up most or all of the contact, as that may be only 11 Å thick", "the search is short and can miss the lowest arrangement, and the barriers have no image lowering or band bending", "the k-mesh is shifted to leave out the zone's centre, so states at a band's very edge aren't sampled; a negative barrier means that the Fermi level lies in the band, and its size is rough", "in choosing the cells, any more or less O than a stoichiometric face has was priced at whichever end of the semiconductor's range of chemical potentials favours it least"], "caution": "Some of these results are doubtful; see the notes after them.", "electron_barrier_eV": -0.09, "hole_barrier_eV": 4.28, "hse06_band_gap_eV": 4.19, "interface_energy_J_per_m2": -2.32, "interface_energy_with_no_reservoir_J_per_m2": 0.66, "values_are": "means over the cells", "cells_without_a_result": 0, "barrier_standard_error_eV": 0.16, "barrier_standard_error_is": "from the 0.27 eV by which such a contact's cells usually scatter", "chemical_potentials_against_the_elements_eV": {"Ga": -2.61, "O": -1.74, "Hf": -1.14, "C": -1.14}, "cells": [{"contact_face": "(111)", "contact_strains_percent": [3.9, -3.9], "area_angstrom2": 74.5, "formula": "C40Ga64Hf48O106", "electron_barrier_eV": -0.11, "hole_barrier_eV": 4.29, "interface_energy_J_per_m2": -2.09, "rough_electron_barriers_at_the_semiconductors_upper_and_lower_faces_from_the_field_in_its_middle_eV": [-0.04, -0.18], "k_mesh": [4, 2, 1], "largest_force_eV_per_angstrom": 0.075, "relaxation_settled": true, "thickest_mixed_layer_angstrom": 0.0, "contact_atoms": 88, "contact_atoms_over_3.6_angstrom_from_the_semiconductors": 56, "structure_from_the_learned_potential": {"lattice_angstrom": [[-1.519, 6.128, 0.0], [-12.153, 0.0, 0.0], [-5.863, 2.003, 39.088]], "species": ["Hf", "Hf", "Hf", "Hf", "Hf", "Hf", "Hf", "Hf", "C", "C", "C", "C", "C", "C", "C", "C", "Hf", "Hf", "Hf", "Hf", "Hf", "Hf", "Hf", "Hf", "O", "O", "O", "O", "O", "O", "O", "O", "O", "Ga", "O", "Ga", "Ga", "Ga", "Ga", "O", "O", "Ga", "Ga", "Ga", "O", "O", "O", "O", "O", "O", "O", "O", "Ga", "Ga", "Ga", "Ga", "O", "O", "O", "O", "Ga", "Ga", "Ga", "Ga", "O", "O", "O", "O", "O", "O", "O", "O", "Ga", "Ga", "Ga", "Ga", "O", "O", "O", "O", "Ga", "Ga", "Ga", "Ga", "O", "O", "O", "O", "O", "O", "O", "O", "Ga", "Ga", "Ga", "Ga", "O", "O", "O", "O", "Ga", "Ga", "Ga", "Ga", "O", "O", "O", "O", "O", "O", "O", "O", "Ga", "Ga", "Ga", "Ga", "O", "O", "O", "O", "Ga", "Ga", "Ga", "Ga", "O", "O", "O", "O", "O", "O", "O", "O", "Ga", "Ga", "Ga", "Ga", "O", "O", "O", "O", "Ga", "Ga", "Ga", "Ga", "O", "O", "O", "O", "O", "O", "O", "O", "Ga", "Ga", "Ga", "Ga", "O", "O", "O", "O", "Ga", "Ga", "Ga", "Ga", "O", "O", "O", "O", "O", "O", "O", "O", "Ga", "Ga", "Ga", "O", "O", "O", "Ga", "O", "Ga", "Ga", "Ga", "Ga", "O", "O", "O", "O", "O", "O", "O", "O", "O", "O", "Hf", "Hf", "Hf", "Hf", "Hf", "Hf", "Hf", "Hf", "C", "C", "C", "C", "C", "C", "C", "C", "Hf", "Hf", "Hf", "Hf", "Hf", "Hf", "Hf", "Hf", "C", "C", "C", "C", "C", "C", "C", "C", "Hf", "Hf", "Hf", "Hf", "Hf", "Hf", "Hf", "Hf", "C", "C", "C", "C", "C", "C", "C", "C", "Hf", "Hf", "Hf", "Hf", "Hf", "Hf", "Hf", "Hf", "C", "C", "C", "C", "C", "C", "C", "C"], "cartesian_positions_angstrom": [[-7.38, 2.626, -15.557], [-10.62, 3.411, -15.547], [-9.846, 0.342, -15.531], [-4.878, 4.914, -15.519], [-4.122, 1.849, -15.518], [-1.67, 4.161, -15.518], [-8.138, 5.7, -15.52], [-0.9, 1.085, -15.501], [-6.811, 4.445, -14.097], [-3.528, 3.614, -14.089], [-10.062, 5.249, -14.075], [-9.296, 2.118, -14.073], [-12.512, 2.864, -14.044], [-6.084, 1.289, -14.012], [-13.306, 5.967, -14.012], [-2.824, 0.543, -13.951], [-5.572, 3.142, -13.003], [-8.768, 3.893, -12.995], [-2.195, 2.408, -12.967], [-11.073, 1.617, -12.905], [-11.927, 4.718, -12.874], [-4.665, 0.062, -12.88], [-7.925, 0.857, -12.83], [-3.006, 5.362, -12.751], [-7.387, 2.894, -11.776], [-10.5, 3.493, -11.756], [-1.516, 4.053, -11.696], [-4.592, 4.268, -11.599], [-10.113, 0.278, -11.446], [-7.444, 0.089, -10.891], [-4.563, 0.205, -10.824], [-1.443, 0.173, -10.796], [-2.947, 2.307, -10.152], [-4.445, 3.366, -10.004], [-12.095, 2.239, -10.041], [-1.428, 3.329, -10.001], [-7.464, 3.152, -9.937], [-10.528, 3.2, -9.94], [-9.014, 0.336, -9.732], [-9.026, 2.225, -9.728], [-5.884, 2.296, -9.718], [-3.045, 0.397, -9.642], [-6.013, 0.38, -9.573], [-0.137, 0.452, -9.403], [-10.658, 4.706, -8.934], [-7.55, 4.651, -8.895], [-1.485, 4.718, -8.845], [-4.49, 4.732, -8.803], [-10.659, 0.611, -8.27], [-7.552, 0.569, -8.184], [-4.51, 0.585, -8.164], [-1.55, 0.655, -8.126], [-12.144, 4.886, -7.416], [-6.062, 4.866, -7.384], [-9.089, 4.879, -7.384], [-3.066, 4.88, -7.351], [-3.056, 2.943, -7.27], [-12.143, 2.937, -7.282], [-9.115, 2.948, -7.173], [-6.084, 2.945, -7.139], [-4.565, 1.926, -6.828], [-10.63, 1.932, -6.842], [-7.597, 1.92, -6.822], [-1.53, 2.008, -6.795], [-1.514, 5.197, -6.289], [-10.638, 5.217, -6.301], [-7.583, 5.226, -6.28], [-4.56, 5.236, -6.255], [-10.644, 1.479, -5.088], [-7.604, 1.466, -5.067], [-4.549, 1.491, -5.07], [-1.516, 1.504, -5.069], [-1.519, 4.751, -4.484], [-10.634, 4.751, -4.484], [-7.596, 4.751, -4.484], [-4.557, 4.751, -4.484], [-12.153, 3.757, -4.196], [-9.115, 3.757, -4.196], [-6.076, 3.757, -4.196], [-3.038, 3.757, -4.196], [-12.153, 1.848, -3.866], [-9.115, 1.848, -3.866], [-6.076, 1.848, -3.866], [-3.038, 1.848, -3.866], [-1.519, 6.085, -3.178], [-10.634, 6.085, -3.178], [-7.596, 6.085, -3.178], [-4.557, 6.085, -3.178], [-10.634, 2.013, -2.462], [-7.596, 2.013, -2.462], [-4.557, 2.013, -2.462], [-1.519, 2.013, -2.462], [-10.634, 0.123, -1.775], [-7.596, 0.123, -1.775], [-4.557, 0.123, -1.775], [-1.519, 0.123, -1.775], [-12.153, 4.341, -1.445], [-9.115, 4.341, -1.445], [-6.076, 4.341, -1.445], [-3.038, 4.341, -1.445], [-10.634, 3.348, -1.156], [-7.596, 3.348, -1.156], [-4.557, 3.348, -1.156], [-1.519, 3.348, -1.156], [-12.153, 0.476, -0.616], [-9.115, 0.476, -0.616], [-6.076, 0.476, -0.616], [-3.038, 0.476, -0.616], [-10.634, 2.88, 0.616], [-7.596, 2.88, 0.616], [-4.557, 2.88, 0.616], [-1.519, 2.88, 0.616], [-12.153, 0.008, 1.156], [-9.115, 0.008, 1.156], [-6.076, 0.008, 1.156], [-3.038, 0.008, 1.156], [-12.153, 5.143, 1.445], [-9.115, 5.143, 1.445], [-6.076, 5.143, 1.445], [-3.038, 5.143, 1.445], [-12.153, 3.233, 1.775], [-9.115, 3.233, 1.775], [-6.076, 3.233, 1.775], [-3.038, 3.233, 1.775], [-12.153, 1.343, 2.462], [-9.115, 1.343, 2.462], [-6.076, 1.343, 2.462], [-3.038, 1.343, 2.462], [-10.634, 3.399, 3.178], [-7.596, 3.399, 3.178], [-4.557, 3.399, 3.178], [-1.519, 3.399, 3.178], [-10.634, 1.509, 3.866], [-7.596, 1.509, 3.866], [-4.557, 1.509, 3.866], [-1.519, 1.509, 3.866], [-12.153, 5.727, 4.196], [-9.115, 5.727, 4.196], [-6.076, 5.727, 4.196], [-3.038, 5.727, 4.196], [-10.634, 4.734, 4.484], [-7.596, 4.734, 4.484], [-4.557, 4.734, 4.484], [-1.519, 4.734, 4.484], [-12.153, 1.882, 5.026], [-9.111, 1.908, 5.057], [-6.066, 1.884, 5.076], [-3.048, 1.874, 5.063], [-10.615, 4.286, 6.284], [-7.6, 4.268, 6.31], [-4.566, 4.241, 6.294], [-1.53, 4.251, 6.249], [-12.179, 1.34, 6.745], [-9.106, 1.428, 6.8], [-3.042, 1.408, 6.816], [-6.041, 1.451, 6.84], [-1.546, 0.36, 7.078], [-7.574, 0.461, 7.13], [-10.619, 0.418, 7.104], [-4.554, 0.407, 7.237], [-12.18, 4.641, 7.347], [-9.12, 4.691, 7.404], [-6.059, 4.595, 7.424], [-3.021, 4.58, 7.405], [-12.166, 2.746, 7.982], [-3.022, 2.722, 8.182], [-6.072, 2.75, 8.265], [-9.12, 2.75, 8.252], [-1.524, 4.767, 8.792], [-10.548, 4.828, 8.851], [-7.585, 4.78, 8.909], [-4.574, 4.715, 8.94], [-10.766, 2.883, 9.294], [-7.555, 2.914, 9.51], [-1.423, 2.891, 9.518], [-1.451, 0.945, 9.662], [-7.623, 1.03, 9.732], [-10.72, 1.008, 9.721], [-4.321, 2.969, 9.778], [-4.546, 1.075, 9.942], [-3.005, 0.091, 9.976], [-6.098, 0.1, 10.009], [-9.175, 0.105, 10.049], [-1.523, 6.053, 10.152], [-12.042, 3.364, 10.515], [-2.734, 3.003, 10.888], [-7.489, 3.195, 11.376], [-5.019, 3.26, 11.637], [-4.382, 5.677, 11.742], [-1.31, 5.033, 11.753], [-7.669, 6.093, 11.849], [-9.327, 0.646, 11.864], [-10.048, 3.964, 11.897], [-0.395, 1.457, 12.01], [-11.956, 3.376, 12.643], [-3.11, 4.093, 12.728], [-6.235, 4.76, 12.827], [-8.777, 2.62, 12.915], [-5.572, 1.759, 12.994], [-2.147, 1.076, 13.026], [-9.53, 5.61, 13.075], [-11.175, 0.345, 13.096], [-1.751, 2.933, 14.086], [-4.195, 0.532, 14.102], [-10.643, 2.147, 14.178], [-7.396, 1.331, 14.182], [-8.124, 4.348, 14.187], [-4.961, 3.607, 14.22], [-11.403, 5.127, 14.236], [-2.518, 5.915, 14.235], [-1.18, 4.636, 15.57], [-3.646, 2.349, 15.572], [-4.401, 5.398, 15.579], [-6.843, 3.104, 15.602], [-7.613, 6.148, 15.625], [-10.107, 3.859, 15.632], [-12.564, 1.604, 15.635], [-9.331, 0.819, 15.648], [-11.217, 0.308, 16.9], [-11.972, 3.365, 16.901], [-2.283, 1.07, 16.891], [-3.049, 4.121, 16.884], [-5.499, 1.819, 16.896], [-6.269, 4.893, 16.902], [-8.736, 2.591, 16.912], [-9.492, 5.663, 16.905], [-1.717, 2.852, 18.26], [-2.472, 5.913, 18.254], [-4.934, 3.614, 18.258], [-4.169, 0.552, 18.255], [-8.166, 4.379, 18.269], [-7.4, 1.318, 18.27], [-11.404, 5.149, 18.271], [-10.639, 2.084, 18.281], [-12.52, 1.571, 19.596], [-13.278, 4.636, 19.593], [-3.595, 2.338, 19.592], [-4.353, 5.402, 19.589], [-6.82, 3.103, 19.594], [-6.064, 0.039, 19.599], [-10.051, 3.869, 19.6], [-9.291, 0.804, 19.602], [-3.014, 4.127, 20.914], [-2.248, 1.063, 20.917], [-6.245, 4.888, 20.923], [-5.478, 1.828, 20.923], [-9.463, 5.652, 20.927], [-8.702, 2.59, 20.931], [-11.171, 0.294, 20.93], [-11.93, 3.356, 20.927], [-1.684, 2.849, 22.286], [-2.441, 5.907, 22.285], [-4.915, 3.618, 22.29], [-4.15, 0.554, 22.287], [-8.129, 4.369, 22.298], [-7.369, 1.312, 22.302], [-11.355, 5.133, 22.301], [-10.593, 2.075, 22.302]]}, "structure_relaxed_in_r2scan": {"lattice_angstrom": [[-1.519, 6.128, 0.0], [-12.153, 0.0, 0.0], [-5.894, 1.977, 39.129]], "species": ["Hf", "Hf", "Hf", "Hf", "Hf", "Hf", "Hf", "Hf", "C", "C", "C", "C", "C", "C", "C", "C", "Hf", "Hf", "Hf", "Hf", "Hf", "Hf", "Hf", "Hf", "O", "O", "O", "O", "O", "O", "O", "O", "O", "Ga", "O", "Ga", "Ga", "Ga", "Ga", "O", "O", "Ga", "Ga", "Ga", "O", "O", "O", "O", "O", "O", "O", "O", "Ga", "Ga", "Ga", "Ga", "O", "O", "O", "O", "Ga", "Ga", "Ga", "Ga", "O", "O", "O", "O", "O", "O", "O", "O", "Ga", "Ga", "Ga", "Ga", "O", "O", "O", "O", "Ga", "Ga", "Ga", "Ga", "O", "O", "O", "O", "O", "O", "O", "O", "Ga", "Ga", "Ga", "Ga", "O", "O", "O", "O", "Ga", "Ga", "Ga", "Ga", "O", "O", "O", "O", "O", "O", "O", "O", "Ga", "Ga", "Ga", "Ga", "O", "O", "O", "O", "Ga", "Ga", "Ga", "Ga", "O", "O", "O", "O", "O", "O", "O", "O", "Ga", "Ga", "Ga", "Ga", "O", "O", "O", "O", "Ga", "Ga", "Ga", "Ga", "O", "O", "O", "O", "O", "O", "O", "O", "Ga", "Ga", "Ga", "Ga", "O", "O", "O", "O", "Ga", "Ga", "Ga", "Ga", "O", "O", "O", "O", "O", "O", "O", "O", "Ga", "Ga", "Ga", "O", "O", "O", "Ga", "O", "Ga", "Ga", "Ga", "Ga", "O", "O", "O", "O", "O", "O", "O", "O", "O", "O", "Hf", "Hf", "Hf", "Hf", "Hf", "Hf", "Hf", "Hf", "C", "C", "C", "C", "C", "C", "C", "C", "Hf", "Hf", "Hf", "Hf", "Hf", "Hf", "Hf", "Hf", "C", "C", "C", "C", "C", "C", "C", "C", "Hf", "Hf", "Hf", "Hf", "Hf", "Hf", "Hf", "Hf", "C", "C", "C", "C", "C", "C", "C", "C", "Hf", "Hf", "Hf", "Hf", "Hf", "Hf", "Hf", "Hf", "C", "C", "C", "C", "C", "C", "C", "C"], "cartesian_positions_angstrom": [[-7.385, 2.636, -15.573], [-10.616, 3.43, -15.58], [-9.842, 0.36, -15.57], [-4.906, 4.941, -15.549], [-4.145, 1.877, -15.553], [-1.688, 4.191, -15.556], [-8.144, 5.713, -15.554], [-0.896, 1.12, -15.546], [-6.795, 4.446, -14.15], [-3.527, 3.65, -14.144], [-10.085, 5.249, -14.12], [-9.314, 2.138, -14.101], [-12.527, 2.895, -14.104], [-6.113, 1.327, -14.085], [-13.305, 5.98, -14.059], [-2.856, 0.54, -13.986], [-5.552, 3.148, -13.019], [-8.761, 3.913, -13.023], [-2.232, 2.431, -12.988], [-11.102, 1.635, -12.923], [-11.932, 4.724, -12.932], [-4.696, 0.1, -12.892], [-7.918, 0.844, -12.856], [-3.0, 5.414, -12.787], [-7.375, 2.953, -11.776], [-10.503, 3.499, -11.78], [-1.506, 4.053, -11.726], [-4.54, 4.254, -11.608], [-10.076, 0.302, -11.498], [-7.444, 0.103, -10.868], [-4.572, 0.148, -10.801], [-1.455, 0.15, -10.759], [-2.948, 2.3, -10.104], [-4.449, 3.356, -10.019], [-12.099, 2.251, -10.012], [-1.436, 3.338, -10.029], [-7.469, 3.153, -9.943], [-10.532, 3.206, -9.964], [-9.022, 0.33, -9.781], [-9.034, 2.226, -9.719], [-5.892, 2.294, -9.697], [-3.049, 0.377, -9.657], [-6.016, 0.376, -9.575], [-0.148, 0.45, -9.399], [-10.652, 4.708, -8.925], [-7.553, 4.64, -8.862], [-1.494, 4.698, -8.82], [-4.501, 4.708, -8.778], [-10.677, 0.603, -8.238], [-7.538, 0.568, -8.156], [-4.509, 0.576, -8.144], [-1.543, 0.638, -8.093], [-12.144, 4.89, -7.424], [-6.058, 4.859, -7.394], [-9.086, 4.88, -7.397], [-3.063, 4.874, -7.359], [-3.054, 2.94, -7.189], [-12.139, 2.946, -7.21], [-9.112, 2.952, -7.12], [-6.08, 2.944, -7.078], [-4.565, 1.915, -6.83], [-10.626, 1.925, -6.841], [-7.597, 1.912, -6.824], [-1.521, 1.994, -6.793], [-1.514, 5.202, -6.267], [-10.633, 5.217, -6.284], [-7.578, 5.223, -6.261], [-4.558, 5.235, -6.238], [-10.64, 1.497, -5.054], [-7.6, 1.484, -5.037], [-4.551, 1.499, -5.041], [-1.517, 1.513, -5.037], [-1.519, 4.751, -4.484], [-10.634, 4.751, -4.484], [-7.596, 4.751, -4.484], [-4.557, 4.751, -4.484], [-12.153, 3.757, -4.196], [-9.115, 3.757, -4.196], [-6.076, 3.757, -4.196], [-3.038, 3.757, -4.196], [-12.153, 1.848, -3.866], [-9.115, 1.848, -3.866], [-6.076, 1.848, -3.866], [-3.038, 1.848, -3.866], [-1.519, 6.085, -3.178], [-10.634, 6.085, -3.178], [-7.596, 6.085, -3.178], [-4.557, 6.085, -3.178], [-10.634, 2.013, -2.462], [-7.596, 2.013, -2.462], [-4.557, 2.013, -2.462], [-1.519, 2.013, -2.462], [-10.634, 0.123, -1.775], [-7.596, 0.123, -1.775], [-4.557, 0.123, -1.775], [-1.519, 0.123, -1.775], [-12.153, 4.341, -1.445], [-9.115, 4.341, -1.445], [-6.076, 4.341, -1.445], [-3.038, 4.341, -1.445], [-10.634, 3.348, -1.156], [-7.596, 3.348, -1.156], [-4.557, 3.348, -1.156], [-1.519, 3.348, -1.156], [-12.153, 0.476, -0.616], [-9.115, 0.476, -0.616], [-6.076, 0.476, -0.616], [-3.038, 0.476, -0.616], [-10.634, 2.88, 0.616], [-7.596, 2.88, 0.616], [-4.557, 2.88, 0.616], [-1.519, 2.88, 0.616], [-12.153, 0.008, 1.156], [-9.115, 0.008, 1.156], [-6.076, 0.008, 1.156], [-3.038, 0.008, 1.156], [-12.153, 5.143, 1.445], [-9.115, 5.143, 1.445], [-6.076, 5.143, 1.445], [-3.038, 5.143, 1.445], [-12.153, 3.233, 1.775], [-9.115, 3.233, 1.775], [-6.076, 3.233, 1.775], [-3.038, 3.233, 1.775], [-12.153, 1.343, 2.462], [-9.115, 1.343, 2.462], [-6.076, 1.343, 2.462], [-3.038, 1.343, 2.462], [-10.634, 3.399, 3.178], [-7.596, 3.399, 3.178], [-4.557, 3.399, 3.178], [-1.519, 3.399, 3.178], [-10.634, 1.509, 3.866], [-7.596, 1.509, 3.866], [-4.557, 1.509, 3.866], [-1.519, 1.509, 3.866], [-12.153, 5.727, 4.196], [-9.115, 5.727, 4.196], [-6.076, 5.727, 4.196], [-3.038, 5.727, 4.196], [-10.634, 4.734, 4.484], [-7.596, 4.734, 4.484], [-4.557, 4.734, 4.484], [-1.519, 4.734, 4.484], [-12.155, 1.866, 5.008], [-9.113, 1.889, 5.031], [-6.066, 1.869, 5.045], [-3.044, 1.861, 5.041], [-10.616, 4.282, 6.265], [-7.6, 4.267, 6.284], [-4.561, 4.241, 6.276], [-1.526, 4.257, 6.239], [-12.18, 1.346, 6.755], [-9.106, 1.428, 6.8], [-3.04, 1.414, 6.824], [-6.046, 1.438, 6.831], [-1.545, 0.356, 7.03], [-7.578, 0.442, 7.051], [-10.62, 0.414, 7.044], [-4.551, 0.396, 7.168], [-12.176, 4.645, 7.37], [-9.116, 4.684, 7.41], [-6.058, 4.583, 7.428], [-3.018, 4.579, 7.426], [-12.155, 2.749, 7.974], [-3.007, 2.729, 8.164], [-6.098, 2.745, 8.206], [-9.124, 2.751, 8.218], [-1.518, 4.786, 8.788], [-10.565, 4.829, 8.817], [-7.572, 4.78, 8.874], [-4.555, 4.714, 8.914], [-10.756, 2.872, 9.3], [-7.554, 2.887, 9.488], [-1.415, 2.904, 9.542], [-1.445, 0.952, 9.636], [-7.616, 0.989, 9.67], [-10.699, 0.997, 9.689], [-4.314, 2.983, 9.833], [-4.531, 1.077, 9.884], [-2.995, 0.089, 9.979], [-6.077, 0.095, 10.004], [-9.161, 0.086, 10.068], [-1.518, 6.085, 10.181], [-12.023, 3.355, 10.51], [-2.725, 3.02, 10.889], [-7.541, 3.12, 11.328], [-5.058, 3.284, 11.595], [-4.356, 5.689, 11.736], [-1.274, 5.035, 11.736], [-7.642, 6.1, 11.835], [-9.315, 0.65, 11.862], [-10.039, 3.971, 11.898], [-0.381, 1.452, 12.001], [-11.938, 3.369, 12.667], [-3.1, 4.095, 12.776], [-6.223, 4.803, 12.894], [-8.765, 2.619, 12.907], [-5.56, 1.776, 12.991], [-2.147, 1.081, 13.029], [-9.518, 5.613, 13.075], [-11.185, 0.336, 13.108], [-1.724, 2.935, 14.108], [-4.2, 0.527, 14.12], [-10.63, 2.145, 14.176], [-7.37, 1.33, 14.181], [-8.107, 4.349, 14.183], [-4.928, 3.62, 14.224], [-11.385, 5.133, 14.234], [-2.504, 5.912, 14.224], [-1.168, 4.639, 15.598], [-3.631, 2.352, 15.591], [-4.383, 5.397, 15.602], [-6.84, 3.102, 15.617], [-7.604, 6.153, 15.636], [-10.099, 3.864, 15.646], [-12.564, 1.605, 15.651], [-9.334, 0.818, 15.658], [-11.209, 0.308, 16.901], [-11.966, 3.365, 16.894], [-2.275, 1.071, 16.894], [-3.047, 4.122, 16.893], [-5.499, 1.824, 16.9], [-6.262, 4.892, 16.901], [-8.73, 2.597, 16.907], [-9.491, 5.663, 16.902], [-1.728, 2.855, 18.273], [-2.481, 5.915, 18.273], [-4.941, 3.618, 18.273], [-4.182, 0.553, 18.266], [-8.175, 4.378, 18.284], [-7.412, 1.316, 18.282], [-11.414, 5.148, 18.288], [-10.652, 2.084, 18.296], [-12.534, 1.572, 19.598], [-13.294, 4.636, 19.591], [-3.61, 2.336, 19.588], [-4.372, 5.399, 19.59], [-6.837, 3.099, 19.596], [-6.08, 0.037, 19.599], [-10.063, 3.869, 19.599], [-9.307, 0.801, 19.603], [-3.035, 4.124, 20.925], [-2.272, 1.06, 20.927], [-6.268, 4.892, 20.93], [-5.502, 1.827, 20.931], [-9.494, 5.649, 20.938], [-8.731, 2.586, 20.944], [-11.201, 0.287, 20.937], [-11.961, 3.35, 20.939], [-1.711, 2.839, 22.282], [-2.477, 5.903, 22.285], [-4.953, 3.606, 22.294], [-4.177, 0.55, 22.288], [-8.166, 4.362, 22.302], [-7.404, 1.315, 22.304], [-11.386, 5.135, 22.295], [-10.626, 2.078, 22.294]]}}, {"contact_face": "(111)", "contact_strains_percent": [5.3, -5.2], "area_angstrom2": 55.9, "formula": "C30Ga48Hf36O80", "electron_barrier_eV": -0.05, "hole_barrier_eV": 4.24, "interface_energy_J_per_m2": -2.44, "k_mesh": [4, 4, 1], "largest_force_eV_per_angstrom": 0.108, "relaxation_settled": true, "thickest_mixed_layer_angstrom": 0.0, "contact_atoms": 66, "contact_atoms_over_3.6_angstrom_from_the_semiconductors": 42, "structure_from_the_learned_potential": {"lattice_angstrom": [[-1.519, 6.128, 0.0], [-9.115, 0.0, 0.0], [-0.83, 2.738, 39.143]], "species": ["Hf", "Hf", "Hf", "Hf", "Hf", "Hf", "C", "C", "C", "C", "C", "C", "Hf", "Hf", "Hf", "Hf", "Hf", "Hf", "O", "O", "O", "O", "O", "O", "O", "Ga", "Ga", "Ga", "O", "O", "Ga", "O", "Ga", "Ga", "O", "O", "O", "O", "O", "O", "Ga", "Ga", "Ga", "O", "O", "O", "Ga", "Ga", "Ga", "O", "O", "O", "O", "O", "O", "Ga", "Ga", "Ga", "O", "O", "O", "Ga", "Ga", "Ga", "O", "O", "O", "O", "O", "O", "Ga", "Ga", "Ga", "O", "O", "O", "Ga", "Ga", "Ga", "O", "O", "O", "O", "O", "O", "Ga", "Ga", "Ga", "O", "O", "O", "Ga", "Ga", "Ga", "O", "O", "O", "O", "O", "O", "Ga", "Ga", "Ga", "O", "O", "O", "Ga", "Ga", "Ga", "O", "O", "O", "O", "O", "O", "Ga", "Ga", "Ga", "O", "O", "O", "Ga", "Ga", "Ga", "O", "O", "O", "O", "O", "O", "Ga", "Ga", "O", "O", "O", "Ga", "Ga", "Ga", "Ga", "O", "O", "O", "O", "O", "O", "O", "Hf", "Hf", "Hf", "Hf", "Hf", "Hf", "C", "C", "C", "C", "C", "C", "Hf", "Hf", "Hf", "Hf", "Hf", "Hf", "C", "C", "C", "C", "C", "C", "Hf", "Hf", "Hf", "Hf", "Hf", "Hf", "C", "C", "C", "C", "C", "C", "Hf", "Hf", "Hf", "Hf", "Hf", "Hf", "C", "C", "C", "C", "C", "C"], "cartesian_positions_angstrom": [[-6.835, 1.776, -15.621], [-0.991, 2.793, -15.596], [-4.307, 3.814, -15.592], [-7.596, 4.857, -15.589], [-1.778, 5.866, -15.582], [-3.544, 0.76, -15.554], [-8.179, 3.128, -14.224], [-7.387, 0.082, -14.18], [-4.865, 2.074, -14.12], [-2.384, 4.194, -14.11], [-1.588, 1.1, -14.1], [-5.614, 5.247, -14.05], [-6.247, 3.428, -13.027], [-2.917, 2.509, -12.981], [-9.471, 4.498, -12.951], [-8.692, 1.396, -12.946], [-3.721, 5.508, -12.878], [-5.543, 0.403, -12.778], [-6.906, 1.791, -11.92], [-1.172, 2.919, -11.832], [-4.408, 3.717, -11.789], [-7.683, 4.429, -11.708], [-10.187, 5.891, -11.558], [-1.936, 0.091, -10.895], [-4.761, 0.373, -10.774], [-7.569, 3.371, -10.13], [-4.52, 3.348, -9.982], [-1.39, 3.113, -9.979], [-3.025, 2.324, -9.864], [-8.95, 2.139, -9.859], [-0.279, 0.241, -9.837], [-6.065, 2.46, -9.622], [-3.198, 0.434, -9.559], [-6.014, 0.56, -9.322], [-1.501, 4.661, -8.994], [-7.618, 4.735, -8.865], [-4.611, 4.736, -8.81], [-1.524, 0.595, -8.222], [-7.556, 0.588, -8.177], [-4.534, 0.643, -8.07], [-9.102, 4.879, -7.426], [-3.052, 4.898, -7.391], [-6.084, 4.843, -7.356], [-9.126, 2.942, -7.226], [-3.026, 2.962, -7.196], [-6.085, 2.953, -7.052], [-1.513, 1.929, -6.84], [-7.615, 1.931, -6.83], [-4.541, 2.003, -6.748], [-1.515, 5.209, -6.307], [-7.602, 5.222, -6.271], [-4.553, 5.23, -6.263], [-7.609, 1.476, -5.066], [-4.548, 1.467, -5.032], [-1.522, 1.484, -5.079], [-1.519, 4.751, -4.484], [-7.596, 4.751, -4.484], [-4.557, 4.751, -4.484], [-9.115, 3.757, -4.196], [-6.076, 3.757, -4.196], [-3.038, 3.757, -4.196], [-9.115, 1.848, -3.866], [-6.076, 1.848, -3.866], [-3.038, 1.848, -3.866], [-1.519, 6.085, -3.178], [-7.596, 6.085, -3.178], [-4.557, 6.085, -3.178], [-7.596, 2.013, -2.462], [-4.557, 2.013, -2.462], [-1.519, 2.013, -2.462], [-7.596, 0.123, -1.775], [-4.557, 0.123, -1.775], [-1.519, 0.123, -1.775], [-9.115, 4.341, -1.445], [-6.076, 4.341, -1.445], [-3.038, 4.341, -1.445], [-7.596, 3.348, -1.156], [-4.557, 3.348, -1.156], [-1.519, 3.348, -1.156], [-9.115, 0.476, -0.616], [-6.076, 0.476, -0.616], [-3.038, 0.476, -0.616], [-7.596, 2.88, 0.616], [-4.557, 2.88, 0.616], [-1.519, 2.88, 0.616], [-9.115, 0.008, 1.156], [-6.076, 0.008, 1.156], [-3.038, 0.008, 1.156], [-9.115, 5.143, 1.445], [-6.076, 5.143, 1.445], [-3.038, 5.143, 1.445], [-9.115, 3.233, 1.775], [-6.076, 3.233, 1.775], [-3.038, 3.233, 1.775], [-9.115, 1.343, 2.462], [-6.076, 1.343, 2.462], [-3.038, 1.343, 2.462], [-7.596, 3.399, 3.178], [-4.557, 3.399, 3.178], [-1.519, 3.399, 3.178], [-7.596, 1.509, 3.866], [-4.557, 1.509, 3.866], [-1.519, 1.509, 3.866], [-9.115, 5.727, 4.196], [-6.076, 5.727, 4.196], [-3.038, 5.727, 4.196], [-7.596, 4.734, 4.484], [-4.557, 4.734, 4.484], [-1.519, 4.734, 4.484], [-9.124, 1.89, 5.033], [-6.063, 1.88, 5.066], [-3.036, 1.874, 5.08], [-7.59, 4.265, 6.272], [-4.562, 4.274, 6.307], [-1.524, 4.256, 6.264], [-9.129, 1.354, 6.748], [-6.054, 1.426, 6.83], [-3.043, 1.43, 6.841], [-7.586, 0.404, 7.049], [-1.531, 0.394, 7.191], [-4.544, 0.415, 7.226], [-9.108, 4.643, 7.356], [-3.025, 4.588, 7.392], [-6.089, 4.608, 7.425], [-9.134, 2.717, 8.069], [-6.114, 2.77, 8.175], [-3.031, 2.763, 8.223], [-1.461, 4.75, 8.81], [-7.567, 4.75, 8.868], [-4.568, 4.822, 8.99], [-7.654, 2.798, 9.321], [-1.357, 2.924, 9.557], [-7.6, 0.897, 9.622], [-1.527, 1.032, 9.853], [-4.717, 1.216, 9.858], [-4.276, 3.115, 9.841], [-3.16, 0.242, 9.977], [-1.549, 6.139, 9.983], [-7.617, 6.114, 10.136], [-8.909, 2.981, 10.774], [-2.618, 3.262, 10.897], [-5.006, 3.599, 11.558], [-7.508, 5.054, 11.711], [-1.668, 5.768, 11.788], [-3.372, 0.434, 11.829], [-6.761, 1.567, 11.917], [-8.126, 2.965, 12.774], [-2.348, 3.983, 12.877], [-4.979, 1.972, 12.95], [-5.716, 4.995, 12.956], [-1.636, 0.855, 12.983], [-8.943, 6.064, 13.031], [-9.572, 4.243, 14.047], [-2.966, 2.261, 14.098], [-3.687, 5.295, 14.111], [-8.804, 1.288, 14.12], [-6.282, 3.281, 14.179], [-5.488, 0.234, 14.222], [-1.004, 2.606, 15.558], [-4.289, 3.63, 15.587], [-7.587, 4.638, 15.595], [-1.762, 5.681, 15.596], [-3.558, 0.576, 15.601], [-6.829, 1.59, 15.625], [-8.214, 2.914, 16.873], [-2.38, 3.939, 16.853], [-5.671, 4.957, 16.87], [-8.972, 5.972, 16.873], [-1.615, 0.869, 16.858], [-4.903, 1.899, 16.881], [-5.501, 0.181, 18.25], [-8.8, 1.202, 18.244], [-2.968, 2.226, 18.24], [-6.258, 3.248, 18.25], [-9.56, 4.263, 18.237], [-3.731, 5.291, 18.24], [-7.627, 4.583, 19.572], [-1.807, 5.602, 19.572], [-3.573, 0.498, 19.57], [-6.868, 1.518, 19.57], [-1.047, 2.537, 19.57], [-4.333, 3.563, 19.572], [-4.932, 1.843, 20.911], [-8.233, 2.858, 20.898], [-2.409, 3.88, 20.908], [-5.692, 4.903, 20.904], [-8.991, 5.925, 20.899], [-1.646, 0.816, 20.908], [-5.523, 0.128, 22.27], [-8.824, 1.144, 22.272], [-3.0, 2.161, 22.288], [-6.282, 3.186, 22.269], [-9.592, 4.202, 22.262], [-3.766, 5.232, 22.285]]}, "structure_relaxed_in_r2scan": {"lattice_angstrom": [[-1.519, 6.128, 0.0], [-9.115, 0.0, 0.0], [-0.78, 2.731, 39.182]], "species": ["Hf", "Hf", "Hf", "Hf", "Hf", "Hf", "C", "C", "C", "C", "C", "C", "Hf", "Hf", "Hf", "Hf", "Hf", "Hf", "O", "O", "O", "O", "O", "O", "O", "Ga", "Ga", "Ga", "O", "O", "Ga", "O", "Ga", "Ga", "O", "O", "O", "O", "O", "O", "Ga", "Ga", "Ga", "O", "O", "O", "Ga", "Ga", "Ga", "O", "O", "O", "O", "O", "O", "Ga", "Ga", "Ga", "O", "O", "O", "Ga", "Ga", "Ga", "O", "O", "O", "O", "O", "O", "Ga", "Ga", "Ga", "O", "O", "O", "Ga", "Ga", "Ga", "O", "O", "O", "O", "O", "O", "Ga", "Ga", "Ga", "O", "O", "O", "Ga", "Ga", "Ga", "O", "O", "O", "O", "O", "O", "Ga", "Ga", "Ga", "O", "O", "O", "Ga", "Ga", "Ga", "O", "O", "O", "O", "O", "O", "Ga", "Ga", "Ga", "O", "O", "O", "Ga", "Ga", "Ga", "O", "O", "O", "O", "O", "O", "Ga", "Ga", "O", "O", "O", "Ga", "Ga", "Ga", "Ga", "O", "O", "O", "O", "O", "O", "O", "Hf", "Hf", "Hf", "Hf", "Hf", "Hf", "C", "C", "C", "C", "C", "C", "Hf", "Hf", "Hf", "Hf", "Hf", "Hf", "C", "C", "C", "C", "C", "C", "Hf", "Hf", "Hf", "Hf", "Hf", "Hf", "C", "C", "C", "C", "C", "C", "Hf", "Hf", "Hf", "Hf", "Hf", "Hf", "C", "C", "C", "C", "C", "C"], "cartesian_positions_angstrom": [[-6.823, 1.78, -15.636], [-0.992, 2.798, -15.612], [-4.311, 3.83, -15.604], [-7.602, 4.86, -15.611], [-1.784, 5.874, -15.607], [-3.555, 0.776, -15.586], [-8.18, 3.148, -14.234], [-7.391, 0.102, -14.196], [-4.896, 2.096, -14.18], [-2.386, 4.206, -14.135], [-1.569, 1.127, -14.123], [-5.611, 5.235, -14.1], [-6.253, 3.443, -13.049], [-2.935, 2.502, -13.0], [-9.471, 4.509, -12.962], [-8.683, 1.393, -12.978], [-3.749, 5.539, -12.881], [-5.492, 0.44, -12.791], [-6.881, 1.8, -11.926], [-1.215, 2.966, -11.823], [-4.415, 3.732, -11.789], [-7.681, 4.423, -11.694], [-10.151, 5.91, -11.545], [-1.908, 0.066, -10.845], [-4.753, 0.354, -10.731], [-7.564, 3.346, -10.152], [-4.527, 3.349, -9.998], [-1.406, 3.129, -9.989], [-3.031, 2.334, -9.795], [-8.968, 2.153, -9.824], [-0.269, 0.25, -9.858], [-6.062, 2.459, -9.596], [-3.197, 0.432, -9.561], [-6.01, 0.551, -9.326], [-1.503, 4.671, -8.959], [-7.621, 4.71, -8.837], [-4.612, 4.722, -8.782], [-1.524, 0.592, -8.18], [-7.531, 0.59, -8.146], [-4.54, 0.633, -8.044], [-9.102, 4.878, -7.44], [-3.05, 4.9, -7.402], [-6.087, 4.839, -7.372], [-9.126, 2.946, -7.153], [-3.023, 2.97, -7.118], [-6.084, 2.957, -6.998], [-1.514, 1.923, -6.838], [-7.611, 1.934, -6.832], [-4.543, 1.996, -6.754], [-1.511, 5.212, -6.288], [-7.601, 5.215, -6.254], [-4.554, 5.23, -6.248], [-7.606, 1.492, -5.04], [-4.55, 1.483, -5.01], [-1.521, 1.497, -5.048], [-1.519, 4.751, -4.484], [-7.596, 4.751, -4.484], [-4.557, 4.751, -4.484], [-9.115, 3.757, -4.196], [-6.076, 3.757, -4.196], [-3.038, 3.757, -4.196], [-9.115, 1.848, -3.866], [-6.076, 1.848, -3.866], [-3.038, 1.848, -3.866], [-1.519, 6.085, -3.178], [-7.596, 6.085, -3.178], [-4.557, 6.085, -3.178], [-7.596, 2.013, -2.462], [-4.557, 2.013, -2.462], [-1.519, 2.013, -2.462], [-7.596, 0.123, -1.775], [-4.557, 0.123, -1.775], [-1.519, 0.123, -1.775], [-9.115, 4.341, -1.445], [-6.076, 4.341, -1.445], [-3.038, 4.341, -1.445], [-7.596, 3.348, -1.156], [-4.557, 3.348, -1.156], [-1.519, 3.348, -1.156], [-9.115, 0.476, -0.616], [-6.076, 0.476, -0.616], [-3.038, 0.476, -0.616], [-7.596, 2.88, 0.616], [-4.557, 2.88, 0.616], [-1.519, 2.88, 0.616], [-9.115, 0.008, 1.156], [-6.076, 0.008, 1.156], [-3.038, 0.008, 1.156], [-9.115, 5.143, 1.445], [-6.076, 5.143, 1.445], [-3.038, 5.143, 1.445], [-9.115, 3.233, 1.775], [-6.076, 3.233, 1.775], [-3.038, 3.233, 1.775], [-9.115, 1.343, 2.462], [-6.076, 1.343, 2.462], [-3.038, 1.343, 2.462], [-7.596, 3.399, 3.178], [-4.557, 3.399, 3.178], [-1.519, 3.399, 3.178], [-7.596, 1.509, 3.866], [-4.557, 1.509, 3.866], [-1.519, 1.509, 3.866], [-9.115, 5.727, 4.196], [-6.076, 5.727, 4.196], [-3.038, 5.727, 4.196], [-7.596, 4.734, 4.484], [-4.557, 4.734, 4.484], [-1.519, 4.734, 4.484], [-9.122, 1.874, 5.01], [-6.066, 1.865, 5.04], [-3.037, 1.86, 5.048], [-7.591, 4.271, 6.254], [-4.567, 4.273, 6.288], [-1.523, 4.255, 6.247], [-9.13, 1.362, 6.754], [-6.062, 1.426, 6.832], [-3.044, 1.435, 6.837], [-7.589, 0.401, 6.997], [-1.535, 0.388, 7.118], [-4.548, 0.412, 7.153], [-9.106, 4.648, 7.372], [-3.028, 4.587, 7.401], [-6.091, 4.609, 7.439], [-9.135, 2.726, 8.043], [-6.143, 2.769, 8.147], [-3.036, 2.767, 8.179], [-1.468, 4.766, 8.781], [-7.573, 4.778, 8.836], [-4.576, 4.818, 8.957], [-7.666, 2.809, 9.325], [-1.366, 2.928, 9.559], [-7.615, 0.902, 9.594], [-1.532, 1.026, 9.793], [-4.71, 1.207, 9.821], [-4.295, 3.11, 9.856], [-3.157, 0.231, 9.986], [-1.555, 6.14, 9.995], [-7.632, 6.142, 10.15], [-8.925, 3.005, 10.728], [-2.655, 3.294, 10.843], [-5.048, 3.581, 11.541], [-7.519, 5.066, 11.692], [-1.669, 5.758, 11.786], [-3.35, 0.396, 11.82], [-6.798, 1.562, 11.922], [-8.188, 2.924, 12.788], [-2.337, 3.953, 12.877], [-4.999, 1.971, 12.975], [-5.729, 4.982, 12.96], [-1.632, 0.861, 12.996], [-8.947, 6.048, 13.045], [-9.59, 4.256, 14.096], [-2.998, 2.237, 14.119], [-3.7, 5.286, 14.131], [-8.785, 1.268, 14.176], [-6.291, 3.262, 14.192], [-5.501, 0.215, 14.23], [-1.013, 2.588, 15.582], [-4.303, 3.618, 15.603], [-7.6, 4.632, 15.607], [-1.777, 5.662, 15.6], [-3.576, 0.566, 15.608], [-6.86, 1.584, 15.632], [-8.214, 2.903, 16.89], [-2.386, 3.924, 16.877], [-5.677, 4.949, 16.885], [-8.973, 5.958, 16.895], [-1.626, 0.863, 16.878], [-4.906, 1.896, 16.903], [-5.505, 0.174, 18.257], [-8.793, 1.201, 18.263], [-2.969, 2.216, 18.252], [-6.258, 3.238, 18.26], [-9.558, 4.264, 18.252], [-3.731, 5.282, 18.253], [-7.608, 4.58, 19.594], [-1.793, 5.6, 19.588], [-3.558, 0.497, 19.588], [-6.857, 1.516, 19.583], [-1.032, 2.534, 19.589], [-4.318, 3.562, 19.588], [-4.907, 1.832, 20.925], [-8.207, 2.859, 20.917], [-2.381, 3.88, 20.925], [-5.671, 4.896, 20.914], [-8.96, 5.922, 20.92], [-1.619, 0.814, 20.924], [-5.491, 0.138, 22.282], [-8.787, 1.147, 22.292], [-2.963, 2.171, 22.3], [-6.25, 3.193, 22.287], [-9.558, 4.2, 22.274], [-3.723, 5.232, 22.299]]}}, {"contact_face": "(111)", "contact_strains_percent": [5.3, -5.2], "area_angstrom2": 55.9, "formula": "C30Ga47Hf36O79", "electron_barrier_eV": -0.12, "hole_barrier_eV": 4.31, "interface_energy_J_per_m2": -2.43, "rough_electron_barriers_at_the_semiconductors_upper_and_lower_faces_from_the_field_in_its_middle_eV": [-0.02, -0.23], "k_mesh": [4, 4, 1], "largest_force_eV_per_angstrom": 0.074, "relaxation_settled": true, "thickest_mixed_layer_angstrom": 0.0, "contact_atoms": 66, "contact_atoms_over_3.6_angstrom_from_the_semiconductors": 42, "structure_from_the_learned_potential": {"lattice_angstrom": [[-1.519, 6.128, 0.0], [-9.115, 0.0, 0.0], [-2.953, 2.83, 38.966]], "species": ["Hf", "Hf", "Hf", "Hf", "Hf", "Hf", "C", "C", "C", "C", "C", "C", "Hf", "Hf", "Hf", "Hf", "Hf", "Hf", "O", "O", "O", "O", "O", "O", "O", "O", "Ga", "Ga", "O", "Ga", "Ga", "Ga", "O", "O", "O", "O", "O", "O", "Ga", "Ga", "Ga", "O", "O", "O", "Ga", "Ga", "Ga", "O", "O", "O", "O", "O", "O", "Ga", "Ga", "Ga", "O", "O", "O", "Ga", "Ga", "Ga", "O", "O", "O", "O", "O", "O", "Ga", "Ga", "Ga", "O", "O", "O", "Ga", "Ga", "Ga", "O", "O", "O", "O", "O", "O", "Ga", "Ga", "Ga", "O", "O", "O", "Ga", "Ga", "Ga", "O", "O", "O", "O", "O", "O", "Ga", "Ga", "Ga", "O", "O", "O", "Ga", "Ga", "Ga", "O", "O", "O", "O", "O", "O", "Ga", "Ga", "Ga", "O", "O", "O", "Ga", "Ga", "Ga", "O", "O", "O", "O", "O", "O", "Ga", "Ga", "Ga", "O", "O", "O", "Ga", "Ga", "Ga", "O", "O", "O", "O", "O", "O", "O", "Hf", "Hf", "Hf", "Hf", "Hf", "Hf", "C", "C", "C", "C", "C", "C", "Hf", "Hf", "Hf", "Hf", "Hf", "Hf", "C", "C", "C", "C", "C", "C", "Hf", "Hf", "Hf", "Hf", "Hf", "Hf", "C", "C", "C", "C", "C", "C", "Hf", "Hf", "Hf", "Hf", "Hf", "Hf", "C", "C", "C", "C", "C", "C"], "cartesian_positions_angstrom": [[-5.108, 5.026, -15.439], [-7.678, 2.972, -15.412], [-1.853, 3.978, -15.412], [-4.351, 1.94, -15.415], [-8.442, 6.041, -15.408], [-1.051, 0.925, -15.394], [-3.763, 3.596, -14.092], [-7.051, 4.723, -14.038], [-10.349, 5.744, -14.014], [-6.337, 1.604, -13.94], [-9.62, 2.609, -13.926], [-3.1, 0.557, -13.867], [-5.766, 3.391, -12.914], [-3.148, 5.241, -12.778], [-5.06, 0.266, -12.771], [-9.121, 4.411, -12.749], [-2.298, 2.232, -12.573], [-8.343, 1.32, -12.516], [-7.551, 3.327, -11.762], [-1.735, 4.071, -11.736], [-1.128, 0.757, -11.69], [-4.513, 4.245, -11.526], [-7.007, -0.032, -11.487], [-4.549, 0.04, -10.761], [-2.97, 2.104, -10.391], [-8.649, 1.801, -10.262], [-4.268, 3.305, -9.966], [-7.487, 3.151, -9.903], [-5.853, 2.292, -9.897], [-6.054, 0.37, -9.66], [-3.19, 0.474, -9.482], [-9.116, 0.468, -9.174], [-7.619, 4.655, -8.893], [-4.484, 4.735, -8.826], [-1.534, 4.802, -8.797], [-1.617, 0.706, -8.218], [-7.453, 0.617, -8.151], [-4.569, 0.586, -8.114], [-9.138, 4.798, -7.477], [-3.01, 4.845, -7.442], [-6.066, 4.869, -7.36], [-9.086, 2.849, -7.325], [-3.088, 2.912, -7.306], [-6.073, 2.95, -7.191], [-1.549, 2.015, -6.839], [-4.576, 1.943, -6.802], [-7.562, 1.939, -6.788], [-1.51, 5.184, -6.273], [-7.624, 5.145, -6.295], [-4.526, 5.208, -6.274], [-7.595, 1.477, -5.052], [-4.561, 1.478, -5.059], [-1.523, 1.529, -5.091], [-1.519, 4.751, -4.484], [-7.596, 4.751, -4.484], [-4.557, 4.751, -4.484], [-9.115, 3.757, -4.196], [-6.076, 3.757, -4.196], [-3.038, 3.757, -4.196], [-9.115, 1.848, -3.866], [-6.076, 1.848, -3.866], [-3.038, 1.848, -3.866], [-1.519, 6.085, -3.178], [-7.596, 6.085, -3.178], [-4.557, 6.085, -3.178], [-7.596, 2.013, -2.462], [-4.557, 2.013, -2.462], [-1.519, 2.013, -2.462], [-7.596, 0.123, -1.775], [-4.557, 0.123, -1.775], [-1.519, 0.123, -1.775], [-9.115, 4.341, -1.445], [-6.076, 4.341, -1.445], [-3.038, 4.341, -1.445], [-7.596, 3.348, -1.156], [-4.557, 3.348, -1.156], [-1.519, 3.348, -1.156], [-9.115, 0.476, -0.616], [-6.076, 0.476, -0.616], [-3.038, 0.476, -0.616], [-7.596, 2.88, 0.616], [-4.557, 2.88, 0.616], [-1.519, 2.88, 0.616], [-9.115, 0.008, 1.156], [-6.076, 0.008, 1.156], [-3.038, 0.008, 1.156], [-9.115, 5.143, 1.445], [-6.076, 5.143, 1.445], [-3.038, 5.143, 1.445], [-9.115, 3.233, 1.775], [-6.076, 3.233, 1.775], [-3.038, 3.233, 1.775], [-9.115, 1.343, 2.462], [-6.076, 1.343, 2.462], [-3.038, 1.343, 2.462], [-7.596, 3.399, 3.178], [-4.557, 3.399, 3.178], [-1.519, 3.399, 3.178], [-7.596, 1.509, 3.866], [-4.557, 1.509, 3.866], [-1.519, 1.509, 3.866], [-9.115, 5.727, 4.196], [-6.076, 5.727, 4.196], [-3.038, 5.727, 4.196], [-7.596, 4.734, 4.484], [-4.557, 4.734, 4.484], [-1.519, 4.734, 4.484], [-9.115, 1.89, 5.073], [-6.076, 1.873, 5.044], [-3.035, 1.882, 5.06], [-7.619, 4.272, 6.28], [-4.546, 4.253, 6.26], [-1.523, 4.254, 6.303], [-6.073, 1.362, 6.776], [-3.024, 1.418, 6.809], [-9.116, 1.441, 6.833], [-4.539, 0.402, 7.134], [-7.611, 0.412, 7.156], [-1.504, 0.412, 7.159], [-6.071, 4.626, 7.338], [-3.054, 4.613, 7.394], [-9.128, 4.617, 7.431], [-6.074, 2.763, 8.047], [-3.089, 2.738, 8.189], [-9.149, 2.741, 8.274], [-4.568, 4.809, 8.822], [-7.704, 4.785, 8.86], [-1.546, 4.718, 8.947], [-7.447, 2.922, 9.383], [-4.58, 2.944, 9.56], [-1.646, 2.904, 9.66], [-7.754, 1.064, 9.756], [-1.68, 1.018, 9.763], [-4.815, 1.02, 9.762], [-3.263, 0.102, 9.949], [-0.158, 0.078, 9.988], [-7.813, 6.127, 10.172], [-6.04, 3.406, 10.654], [-3.176, 3.172, 10.919], [-9.758, 2.655, 11.633], [-7.739, 4.97, 11.674], [-1.597, 5.672, 11.764], [-3.303, 0.278, 11.805], [-6.685, 1.375, 11.989], [-6.129, 3.222, 12.788], [-2.671, 2.244, 12.807], [-9.326, 4.309, 12.926], [-8.523, 1.256, 12.958], [-3.446, 5.331, 12.999], [-5.273, 0.206, 13.032], [-4.619, 2.005, 14.001], [-7.938, 2.988, 14.112], [-2.129, 3.935, 14.112], [-1.391, 0.899, 14.123], [-5.42, 4.948, 14.124], [-8.747, 6.011, 14.244], [-4.096, 3.622, 15.546], [-3.324, 0.557, 15.574], [-0.81, 2.601, 15.584], [-7.383, 4.653, 15.589], [-1.537, 5.658, 15.593], [-6.637, 1.59, 15.614], [-2.716, 2.292, 16.845], [-8.538, 1.276, 16.863], [-5.246, 0.265, 16.856], [-3.49, 5.36, 16.852], [-9.309, 4.326, 16.876], [-6.005, 3.319, 16.862], [-5.417, 5.033, 18.228], [-2.132, 4.007, 18.231], [-7.955, 2.989, 18.238], [-4.655, 1.971, 18.226], [-1.369, 0.943, 18.232], [-8.713, 6.048, 18.243], [-3.299, 0.629, 19.562], [-1.527, 5.733, 19.558], [-7.348, 4.716, 19.558], [-4.056, 3.694, 19.557], [-0.769, 2.668, 19.563], [-6.587, 1.647, 19.563], [-5.986, 3.376, 20.889], [-2.699, 2.352, 20.897], [-8.522, 1.328, 20.897], [-5.229, 0.311, 20.889], [-3.46, 5.417, 20.898], [-9.28, 4.392, 20.902], [-5.393, 5.077, 22.267], [-2.116, 4.074, 22.268], [-7.926, 3.045, 22.248], [-4.626, 2.032, 22.257], [-1.342, 1.002, 22.264], [-8.694, 6.107, 22.267]]}, "structure_relaxed_in_r2scan": {"lattice_angstrom": [[-1.519, 6.128, 0.0], [-9.115, 0.0, 0.0], [-3.0, 2.811, 38.969]], "species": ["Hf", "Hf", "Hf", "Hf", "Hf", "Hf", "C", "C", "C", "C", "C", "C", "Hf", "Hf", "Hf", "Hf", "Hf", "Hf", "O", "O", "O", "O", "O", "O", "O", "O", "Ga", "Ga", "O", "Ga", "Ga", "Ga", "O", "O", "O", "O", "O", "O", "Ga", "Ga", "Ga", "O", "O", "O", "Ga", "Ga", "Ga", "O", "O", "O", "O", "O", "O", "Ga", "Ga", "Ga", "O", "O", "O", "Ga", "Ga", "Ga", "O", "O", "O", "O", "O", "O", "Ga", "Ga", "Ga", "O", "O", "O", "Ga", "Ga", "Ga", "O", "O", "O", "O", "O", "O", "Ga", "Ga", "Ga", "O", "O", "O", "Ga", "Ga", "Ga", "O", "O", "O", "O", "O", "O", "Ga", "Ga", "Ga", "O", "O", "O", "Ga", "Ga", "Ga", "O", "O", "O", "O", "O", "O", "Ga", "Ga", "Ga", "O", "O", "O", "Ga", "Ga", "Ga", "O", "O", "O", "O", "O", "O", "Ga", "Ga", "Ga", "O", "O", "O", "Ga", "Ga", "Ga", "O", "O", "O", "O", "O", "O", "O", "Hf", "Hf", "Hf", "Hf", "Hf", "Hf", "C", "C", "C", "C", "C", "C", "Hf", "Hf", "Hf", "Hf", "Hf", "Hf", "C", "C", "C", "C", "C", "C", "Hf", "Hf", "Hf", "Hf", "Hf", "Hf", "C", "C", "C", "C", "C", "C", "Hf", "Hf", "Hf", "Hf", "Hf", "Hf", "C", "C", "C", "C", "C", "C"], "cartesian_positions_angstrom": [[-5.096, 5.017, -15.44], [-7.673, 2.976, -15.418], [-1.839, 3.986, -15.419], [-4.335, 1.939, -15.42], [-8.433, 6.044, -15.416], [-1.041, 0.932, -15.401], [-3.752, 3.595, -14.073], [-7.038, 4.72, -14.041], [-10.346, 5.735, -14.002], [-6.348, 1.599, -13.937], [-9.614, 2.605, -13.923], [-3.073, 0.551, -13.888], [-5.746, 3.39, -12.903], [-3.131, 5.244, -12.775], [-5.019, 0.272, -12.778], [-9.109, 4.413, -12.744], [-2.3, 2.228, -12.587], [-8.328, 1.324, -12.547], [-7.534, 3.339, -11.752], [-1.721, 4.051, -11.744], [-1.122, 0.76, -11.667], [-4.501, 4.27, -11.494], [-7.027, -0.031, -11.448], [-4.564, 0.033, -10.736], [-2.969, 2.103, -10.344], [-8.662, 1.836, -10.233], [-4.272, 3.302, -9.971], [-7.487, 3.17, -9.915], [-5.862, 2.299, -9.844], [-6.091, 0.375, -9.7], [-3.208, 0.466, -9.484], [-9.142, 0.459, -9.231], [-7.618, 4.661, -8.865], [-4.493, 4.726, -8.796], [-1.54, 4.808, -8.781], [-1.609, 0.695, -8.191], [-7.484, 0.616, -8.138], [-4.557, 0.588, -8.084], [-9.14, 4.822, -7.482], [-3.014, 4.862, -7.443], [-6.07, 4.876, -7.373], [-9.094, 2.882, -7.247], [-3.08, 2.932, -7.227], [-6.077, 2.961, -7.122], [-1.546, 2.006, -6.839], [-4.576, 1.946, -6.803], [-7.57, 1.937, -6.796], [-1.512, 5.201, -6.254], [-7.621, 5.167, -6.275], [-4.532, 5.216, -6.254], [-7.595, 1.494, -5.032], [-4.561, 1.494, -5.035], [-1.522, 1.536, -5.065], [-1.519, 4.751, -4.484], [-7.596, 4.751, -4.484], [-4.557, 4.751, -4.484], [-9.115, 3.757, -4.196], [-6.076, 3.757, -4.196], [-3.038, 3.757, -4.196], [-9.115, 1.848, -3.866], [-6.076, 1.848, -3.866], [-3.038, 1.848, -3.866], [-1.519, 6.085, -3.178], [-7.596, 6.085, -3.178], [-4.557, 6.085, -3.178], [-7.596, 2.013, -2.462], [-4.557, 2.013, -2.462], [-1.519, 2.013, -2.462], [-7.596, 0.123, -1.775], [-4.557, 0.123, -1.775], [-1.519, 0.123, -1.775], [-9.115, 4.341, -1.445], [-6.076, 4.341, -1.445], [-3.038, 4.341, -1.445], [-7.596, 3.348, -1.156], [-4.557, 3.348, -1.156], [-1.519, 3.348, -1.156], [-9.115, 0.476, -0.616], [-6.076, 0.476, -0.616], [-3.038, 0.476, -0.616], [-7.596, 2.88, 0.616], [-4.557, 2.88, 0.616], [-1.519, 2.88, 0.616], [-9.115, 0.008, 1.156], [-6.076, 0.008, 1.156], [-3.038, 0.008, 1.156], [-9.115, 5.143, 1.445], [-6.076, 5.143, 1.445], [-3.038, 5.143, 1.445], [-9.115, 3.233, 1.775], [-6.076, 3.233, 1.775], [-3.038, 3.233, 1.775], [-9.115, 1.343, 2.462], [-6.076, 1.343, 2.462], [-3.038, 1.343, 2.462], [-7.596, 3.399, 3.178], [-4.557, 3.399, 3.178], [-1.519, 3.399, 3.178], [-7.596, 1.509, 3.866], [-4.557, 1.509, 3.866], [-1.519, 1.509, 3.866], [-9.115, 5.727, 4.196], [-6.076, 5.727, 4.196], [-3.038, 5.727, 4.196], [-7.596, 4.734, 4.484], [-4.557, 4.734, 4.484], [-1.519, 4.734, 4.484], [-9.114, 1.871, 5.044], [-6.077, 1.859, 5.022], [-3.035, 1.867, 5.034], [-7.616, 4.273, 6.26], [-4.551, 4.256, 6.245], [-1.522, 4.254, 6.282], [-6.08, 1.37, 6.784], [-3.023, 1.426, 6.816], [-9.116, 1.444, 6.837], [-4.542, 0.404, 7.074], [-7.614, 0.4, 7.097], [-1.505, 0.403, 7.092], [-6.075, 4.634, 7.352], [-3.051, 4.601, 7.406], [-9.127, 4.607, 7.444], [-6.083, 2.768, 8.03], [-3.097, 2.745, 8.161], [-9.123, 2.752, 8.233], [-4.569, 4.822, 8.792], [-7.687, 4.806, 8.836], [-1.545, 4.719, 8.922], [-7.435, 2.938, 9.394], [-4.565, 2.947, 9.558], [-1.617, 2.92, 9.75], [-7.752, 1.07, 9.734], [-1.673, 1.022, 9.712], [-4.802, 1.024, 9.734], [-3.25, 0.109, 9.948], [-0.153, 0.085, 9.982], [-7.805, 6.153, 10.183], [-6.026, 3.422, 10.63], [-3.182, 3.177, 10.892], [-9.776, 2.671, 11.592], [-7.75, 4.969, 11.649], [-1.604, 5.673, 11.752], [-3.296, 0.264, 11.792], [-6.651, 1.384, 11.971], [-6.077, 3.225, 12.799], [-2.669, 2.244, 12.825], [-9.312, 4.301, 12.936], [-8.483, 1.238, 12.96], [-3.441, 5.318, 12.994], [-5.265, 0.198, 13.031], [-4.621, 1.984, 14.04], [-7.917, 2.985, 14.1], [-2.105, 3.931, 14.119], [-1.375, 0.893, 14.122], [-5.422, 4.957, 14.151], [-8.741, 6.01, 14.234], [-4.088, 3.619, 15.558], [-3.308, 0.55, 15.574], [-0.8, 2.597, 15.589], [-7.363, 4.643, 15.586], [-1.525, 5.654, 15.594], [-6.622, 1.581, 15.617], [-2.712, 2.291, 16.852], [-8.532, 1.273, 16.86], [-5.244, 0.261, 16.859], [-3.478, 5.352, 16.859], [-9.306, 4.321, 16.885], [-6.001, 3.316, 16.866], [-5.421, 5.022, 18.237], [-2.134, 4.001, 18.235], [-7.96, 2.987, 18.235], [-4.659, 1.959, 18.227], [-1.377, 0.935, 18.242], [-8.713, 6.042, 18.241], [-3.307, 0.618, 19.563], [-1.541, 5.726, 19.561], [-7.354, 4.704, 19.561], [-4.071, 3.683, 19.561], [-0.782, 2.655, 19.569], [-6.602, 1.635, 19.574], [-6.006, 3.367, 20.892], [-2.723, 2.343, 20.9], [-8.54, 1.319, 20.892], [-5.252, 0.304, 20.887], [-3.483, 5.405, 20.899], [-9.302, 4.382, 20.908], [-5.424, 5.06, 22.275], [-2.136, 4.055, 22.276], [-7.956, 3.032, 22.249], [-4.654, 2.009, 22.267], [-1.376, 0.985, 22.277], [-8.727, 6.086, 22.264]]}}], "notes_on_the_results": {"notes": ["in cells 1, 2 and 3 the two interfaces together hold much more O than the semiconductor's formula gives, as the search could add and remove atoms; a real contact with less O to draw on could have another barrier", "at electron barriers under 0.31 eV the Fermi level is inside r²SCAN's own conduction band, whose electrons may hold the barrier up", "a negative interface energy may mean that the two crystals gain by reacting, or may come from where a free chemical potential was put in its range. The barrier is that of the arrangements found, and another search could give a different one", "the search could add or remove atoms at the chemical potentials given, as if from a reservoir, and the interface energy includes what that gained; had the two crystals been their only source, with pure elements left over, the same cells would give 0.66 J/m², or less if those elements reacted in turn", "the valence edge is the highest level on the k-mesh, without spin–orbit coupling, so the gap and the hole barrier may be a little over this method's converged values"]}, "run_times": ["structure search with the learned potential PET-MAD, 4 runs (179 to 258 atoms): 974 to 1,453 s each on 16 vCPUs (AMD EPYC, Intel Xeon).", "r²SCAN relaxation, 3 runs (192 to 258 atoms): 280 to 993 s each on 16 vCPUs (AMD EPYC, Intel Xeon).", "r²SCAN single point (258 atoms): 1,239 s on 16 vCPUs (AMD EPYC).", "r²SCAN single point, 2 runs (192 to 194 atoms): 240 to 334 s each on 16 vCPUs (AMD EPYC, Intel Xeon)."]}